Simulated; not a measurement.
{"formula": "Ca2AuSn", "space_group": "Amm2", "property": "Mössbauer parameters", "of": {"nucleus": "197Au"}, "method": {"name": "r²SCAN", "program": "dft", "known_error": "Those of linear gold(I) were 11 to 38% too small, and those of square-planar gold(III) up to 1.9 mm/s off, most of all where the measured one is near zero."}, "notes": ["Spin–orbit coupling is left out, which can move the gradients at and beside Au and Sn. In our tests it moved some heavy elements' by next to nothing, and Bi's in Bi₂Se₃ by over half.", "The line was fitted to shifts from −1.47 to +2.45 mm/s, so one outside that range may be further off."], "caution": "The crystal's structure or ground state is in some doubt; see the notes after the results.", "values": {"sites": {"Au": {"isomer_shift_mm_per_s": null, "quadrupole_splitting_mm_per_s": 4.04, "Vzz_1e21_V_per_m2": 38.1, "asymmetry": 0.0, "Vzz_axis": "along b"}}}, "structure": {"cell": {"a": 4.806, "b": 3.844, "c": 11.728}, "sites": [["Ca", "2a", 0, 0, 0], ["Ca", "2b", 0.5, 0, 0.2935], ["Au", "2a", 0, 0, 0.727], ["Sn", "2b", 0.5, 0, 0.5721]], "relaxed_in": "r²SCAN", "starting_structure": "a calculated one from the Open Quantum Materials Database"}, "ground_state": {"method": "r²SCAN", "program": "dft", "energy_above_hull_meV_per_atom": 59, "magnetic_order": "none"}, "notes_on_the_results": {"notes": ["The parameters are for atoms at rest. Velocities are for the γ ray of 77.3 keV. The splitting has the sign of eQVzz, for the ground level's tabulated quadrupole moment Q of +547 mb (Stone, IAEA, INDC(NDS)-0833, 2021).", "At Au the isomer shift comes out as +5.31 mm/s.", "By Löwdin's projections in the DFT code, Au's d orbitals hold 9.70 electrons, and dxy + dx²−y² − (dxz + dyz)/2 − dz² is −0.04, with z along the axis of Vzz. These counts move charge from anions to cations, so they compare only between sites with like neighbours, and to about 0.03 electron. A positive imbalance makes Vzz more positive, but uneven p orbitals, which aren't counted, often outweigh it.", "The isomer shift is against a source in Pt, from the density at the nucleus by a straight line that is fitted to the measured shifts of 12 sites. It misses those by nearly a fifth of their range, so the shift isn't given as a value.", "The remaining notes are on the crystal's structure and ground state.", "Another structure of this formula, one from Alexandria in space group P4/mmm, lies 23 meV per atom below the crystal."]}, "run_times": {"this_property": ["r²SCAN single point with electric field gradients (4 atoms, 9,408 k-points): 3.2 min on 4 vCPUs (Intel Xeon).", "r²SCAN single point with electric field gradients on a coarser k-mesh as a check (4 atoms, 3,600 k-points): 2.5 min on 4 vCPUs (Intel Xeon).", "r²SCAN single point (4 atoms, 1,920 k-points): 83 s on 4 vCPUs (Intel Xeon).", "Together these used 28 vCPU-minutes."]}}